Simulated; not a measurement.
{"formula": "NbAs0.233P0.767", "space_group": "I4_1md", "property": "random alloy", "of": {"alloy": "NbAs1-xPx", "x": 0.767}, "method": {"name": "r²SCAN on a special quasirandom cell of 60 atoms, at 0 K and without the entropy of mixing", "program": "The DFT code, and icet 4.0 for the arrangement", "known_error": "We have no test on such alloys, and in our tests on six alloys of two metals, the mixing energy missed the measured or fitted one by 17 meV per atom on average, and by 48 in Cu–Au."}, "notes": ["Neither end member was found to have moments, and the cell was calculated without spin.", "The distances are means over each shared site's 6 nearest atoms.", "Our list of phases has no other structure of this formula, so none was compared."], "structure": {"cell": {"a": 3.368, "c": 11.521}, "sites": [["Nb", "4a", 0, 0, 0], [{"As": 0.233, "P": 0.767}, "4a", 0, 0, 0.4173]], "relaxed_in": "r²SCAN", "starting_structure": "one between the relaxed NbAs and NbP, both begun in the structure of NbAs, which is a measured one from the Crystallography Open Database"}, "values": {"mixing_energy_meV_per_atom": 6.9, "interaction_parameter_eV_per_shared_site": 0.077, "formation_energy_eV_per_atom": -1.027, "density_g_per_cm3": 6.82, "volume_Å3_per_atom": 16.33, "volume_above_vegards_law_percent": 0.0, "mean_nearest_neighbour_distances_Å": {"Nb–As": 2.6, "Nb–P": 2.55}}, "ground_state": {"method": "r²SCAN", "program": "dft", "energy_above_hull_meV_per_atom": 7}, "notes_on_the_results": {"notes": ["The mixing energy takes the end members on the cell's own k-points, and would be 6.6 meV per atom with them on their usual meshes. In our tests on small cells of metals, the k-points left errors of up to 4 meV per atom in the mixing energy.", "The structure is the supercell's average, in NbAs's symmetry, and the atoms lie up to 0.08 Å from its sites. A learned potential took the relaxation's first steps, and DFT finished it.", "The formation energy is relative to bcc Nb, black P (measured enthalpies start from red P or else from white P, which lies higher) and black As (not its usual form)."]}, "run_times": {"this_property": ["r²SCAN single point, 8 runs (4 atoms): from 4 s (512 k-points, light settings) to 32 s (512 k-points, spin-polarised, light settings) on 4 vCPUs, summing to 93 s.", "r²SCAN single point, 3 runs: from 14 s (4 atoms, 1,800 k-points) to 4.3 min (60 atoms, 120 k-points) on 16 vCPUs, summing to 5.0 min.", "r²SCAN relaxation, 4 runs (4 atoms): from 11 s (243 k-points, 5 steps) to 27 s (576 k-points, 4 steps) on 4 vCPUs, summing to 69 s.", "r²SCAN relaxation, 3 runs: from 9 s (4 atoms, 3,200 k-points, 4 steps) to 7.2 min (60 atoms, 48 k-points, 4 steps) on 16 vCPUs, summing to 7.8 min.", "r²SCAN single point with band energies, 6 runs (4 atoms, 800 k-points): from 4 s (bands at 29 k-points) to 17 s (bands at 283 k-points) on 4 vCPUs, summing to 47 s.", "r²SCAN single point with band energies, 2 runs (4 atoms, 800 k-points): 8 s (bands at 940 k-points) and 14 s (bands at 849 k-points) on 16 vCPUs.", "The learned potential PET-MAD, first guess at the structure, which DFT may not use (4 atoms): 13 s on 4 vCPUs (AMD EPYC).", "The learned potential PET-MAD, relaxations of the shaken end members, with the choice of their supercell, 2 runs: 32 s (60 atoms) and 62 s (120 atoms) on 4 vCPUs (AMD EPYC).", "HSE06 single point with band energies, 2 runs (4 atoms, 243 k-points, bands at 4 k-points): 18 to 31 s each on 16 vCPUs (AMD EPYC).", "icet and the learned potential PET-MAD, search for a special quasirandom structure, and its relaxation to start DFT from (60 atoms): 29 s on 4 vCPUs (AMD EPYC).", "Together these used 4.1 vCPU-hours.", "Its runs, timed or not, include those on its pure end members."]}}